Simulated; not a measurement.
{"formula": "MgGaAlO4", "space_group": "P4_122", "property": "relaxed structure and formation energy", "method": {"name": "r²SCAN", "program": "dft", "known_error": "On oxides and halides in our tests, it missed measured formation enthalpies by 0.07 eV per atom and volumes by 1% on average. Its competing phases and elements may have used one too. Put on one zero, their energies agreed within 0.13 meV per atom in nine of ten, but about one magnetic run in fifty ended in another state."}, "notes": ["A learned potential took the relaxation's first steps, and DFT finished it. No distortion of lower symmetry was looked for, except any that an order of spins or orbitals brings, so the crystal may be unstable against one.", "The hull is built from a list of measured and predicted phases of these elements, in the same method. Most of those were relaxed by a learned potential and then loosely by DFT, which in a few left the potential's cell as it was.", "A label such as O1 counts that element's sites, in the structure's order.", "The gap in r²SCAN is typically 20 to 30% too narrow, by our tests."], "values": {"formation_energy_eV_per_atom": -2.809, "energy_above_hull_meV_per_atom": 30, "cohesive_energy_eV_per_atom": 5.6, "band_gap_eV": 4.85, "gap_is_direct": true, "least_direct_gap_eV": 4.85, "density_g_per_cm3": 4.44, "volume_Å3_per_atom": 9.89, "magnetic_order": "none", "dimensions_of_bonding": 3, "is_polar": false, "nearest_neighbours_Å": {"Al–O": 1.92, "Mg–O": 1.95, "Ga–O": 1.99}, "neighbours": {"Mg": "4 O (2 at 1.95 and 2 at 1.96 Å) [MgO₄ tetrahedron]", "Ga": "6 O at 1.99 Å [GaO₆ octahedron, angles 82 to 98°]", "Al": "6 O at 1.92 Å [AlO₆ octahedron, angles 83 to 96°]", "O1": "1 Al at 1.92 Å, 1 Mg at 1.96 Å and 2 Ga at 1.99 Å", "O2": "2 Al at 1.92 Å, 1 Mg at 1.95 Å and 1 Ga at 1.99 Å"}, "shortest_distances_of_other_pairs_Å": {"Al–Al": 2.87, "Ga–Al": 2.9, "Ga–Ga": 2.94, "Mg–Al": 3.38, "Mg–Ga": 3.38, "Mg–Mg": 3.56}, "lowest_mixture_of_other_formulas": [{"formula": "MgAl2O4", "space_group": "Fd-3m", "share_of_atoms": 0.5, "formation_energy_eV_per_atom": -3.254, "structure_is_from": "the Materials Project"}, {"formula": "MgGa2O4", "space_group": "P4_122", "share_of_atoms": 0.5, "formation_energy_eV_per_atom": -2.393, "structure_is_from": "OQMD"}], "energy_above_that_mixture_meV_per_atom": 14}, "structure": {"cell": {"a": 5.811, "c": 8.202}, "sites": [["Mg", "4c", 0.2501, 0.2501, 0.375], ["Ga", "4a", 0, 0.2557, 0], ["Al", "4b", 0.5, 0.2559, 0], ["O", "8d", 0.0301, 0.258, 0.7579], ["O", "8d", 0.2581, 0.4798, 0.9835]], "relaxed_in": "r²SCAN", "before_relaxation": {"source": "a calculated one from the Open Quantum Materials Database", "space_group": "P4_122", "cell": {"a": 5.818, "c": 8.211}, "sites": [["Mg", "4c", 0.2501, 0.2501, 0.375], ["Ga", "4a", 0, 0.256, 0], ["Al", "4b", 0.5, 0.2563, 0], ["O", "8d", 0.0293, 0.2587, 0.7566], ["O", "8d", 0.2589, 0.4814, 0.9836]]}}, "notes_on_the_results": {"notes": ["Through its 4 O, Mg shares corners with 6 Ga and 6 Al. Through its 6 O, Ga shares edges with 2 Ga and 4 Al, and corners with 6 Mg. Through its 6 O, Al shares edges with 4 Ga and 2 Al, and corners with 6 Mg.", "The formation energy is relative to hcp Mg, α-Ga, fcc Al and O₂ molecules.", "The crystal lies 30 meV per atom above another structure of this formula, one from OQMD in space group P4_122 too but with its atoms arranged differently. That structure has a formation energy of −2.840 eV per atom and 9.6 Å³ per atom, and is listed with 28 atoms in its primitive cell. On its own mesh of k-points, that structure's gap is 4.5 eV in r²SCAN.", "No moments survive from a start with parallel spins.", "The band gap is direct, at Γ."]}, "run_times": {"relaxation_and_ground_state": ["The learned potential PET-MAD, first guess at the structure, which DFT may not use (28 atoms): 13 s on 4 vCPUs (AMD EPYC).", "r²SCAN single point, 2 runs (28 atoms): 25 s (36 k-points, spin-polarised) and 32 s (150 k-points) on 4 vCPUs (AMD EPYC).", "r²SCAN relaxation (28 atoms, 36 k-points, 5 steps): 24 s on 4 vCPUs (AMD EPYC).", "r²SCAN single point with band energies (28 atoms, 36 k-points, bands at 64 k-points): 22 s on 16 vCPUs (AMD EPYC).", "r²SCAN single point with band energies (28 atoms, 36 k-points, bands at 13 k-points): 21 s on 4 vCPUs (AMD EPYC).", "Together these used 14 vCPU-minutes."]}}